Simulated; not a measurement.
{"material": "Al0.75Sc0.25N with Hf on 6.25% of the cation sites and compensating vacancies on 2.08% of the cation sites, as a (0001) film at -3% biaxial strain", "series": ["Al0.75Sc0.25N with 3 Hf on cation sites and 1 cation vacancy, in a cell of 48 formula units, as a film: the strain changes", "Al0.75Sc0.25N with 3 X on cation sites and 1 cation vacancy, in a cell of 48 formula units, as a film at -3% strain: the element X changes"], "method": "Plane-wave PAW DFT in our DFT code, with static nuclei, in a neutral periodic cell of 48 formula units, Al32Sc12Hf3N48. Structures were searched with the learned potential PET-MAD, which also proposed the steps, and relaxed on r²SCAN+rVV10's forces at the k-point (¼, ¼, ¼). Values in r²SCAN, PBEsol and LDA are each relaxed again in that functional, on its own lattice, and HSE06's are single points on the r²SCAN+rVV10 structures. Energies, gaps and charges are taken on four k-points that include Γ, after a search for lower electronic states, which also tries spin in the main method, and in the others if the gap is narrow. A gap is between the last filled and the first empty level there, a defect's included. The smooth cutoff is centred at 570 eV, or 510 eV in HSE06. The film is a bulk cell with no surfaces, whose plane is held at this strain from the same composition's stress-free wurtzite phase (positive is tensile). Its height is free. The cations are in one fixed quasi-random arrangement. Coordinations are Hoppe's effective ones, with their weighted bond lengths. PET-MAD tried each compensating vacancy or guest anion on each site in turn, separately in each stress-free phase. The layered structure is the wurtzite's own cell, relaxed with each column's mean buckling held at zero, so it needn't be a minimum. Two cells' levels are lined up by the mean electrostatic potential at their N atoms. There is no vibrational, surface or interface energy.", "known_errors": ["The checks against measurements give mean differences, for r²SCAN+rVV10 unless another method is named. Our marks were set beforehand. A value's is in brackets, and changes between compositions or stresses have to be within 50% of their size, with 80% going the right way.", "The lattice constant a, against AlScN and GaScN films: 0.8% off on 13 values (mark 1%); the changes are 31% off; 9 of 9 go the right way. This met our marks.", "The ratio c/a, against AlScN, AlBN, GaScN and ZnMgO films: 0.9% off on 20 values (mark 1.5%); the changes are 33% off; 12 of 12 go the right way. This met our marks.", "The HSE06 gap, against AlScN, AlBN, AlYN and ZnMgO films: 12% off on 13 values (mark 10%); the changes are 39% off; 7 of 8 go the right way. This missed our marks.", "The dopant's share past which rock salt is lower than wurtzite, against where it first appears in films: 33% off on 4 values (mark 25%). This missed our marks. It's 49% against 35 to 40% in AlScN, 37% against 58% in ZnMgO, and 19% against 30% in AlCrN.", "Other dopants weren't checked, nor the effects of vacancies or strain.", "VASP's r²SCAN+rVV10 differs by 1% on 7 energies (of 339 meV per formula unit on average).", "In undoped crystals, on 33 energies (of 350 meV per formula unit on average), the differences from the RPA are 3% for r²SCAN+rVV10, 5% for r²SCAN, 9% for PBEsol, 6% for LDA and 4% for HSE06.", "A doped cell's stress-free phases are searched twice, the second time harder. So a lower form may remain.", "Another quasi-random arrangement of the dopants changed 36 energies between phases by 5% on average, and 27 meV per formula unit at most."], "energy_over_the_wurtzite_phase_meV_per_formula_unit": {"layered hexagonal (held flat)": {"r²SCAN+rVV10": 388.5, "r²SCAN": 393.7, "PBEsol": 342.1, "LDA": 344.7, "HSE06": 385.0, "methods_agree_on_the_sign": "yes"}}, "lowest_of_these": {"r²SCAN+rVV10": "wurtzite", "r²SCAN": "wurtzite", "PBEsol": "wurtzite", "LDA": "wurtzite", "HSE06": "wurtzite"}, "changes": {"from": "Al0.75Sc0.25N with Hf on 6.25% of the cation sites and compensating vacancies on 2.08% of the cation sites, as a (0001) film at 0% biaxial strain", "the layered hexagonal (held flat) phase's energy over the wurtzite phase's, in meV per formula unit": {"r²SCAN+rVV10": 191.8, "r²SCAN": 188.0, "PBEsol": 186.3, "LDA": 192.9, "HSE06": 188.5, "methods_agree_on_the_sign": "yes"}, "the wurtzite phase's gap, in eV": {"r²SCAN+rVV10": -0.16, "r²SCAN": -0.18, "PBEsol": -0.12, "LDA": -0.09, "HSE06": -0.18, "methods_agree_on_the_sign": "yes"}, "the wurtzite phase's last filled and first empty levels, in eV": {"HSE06": [0.11, -0.07]}}, "phases": {"wurtzite": {"search": "PET-MAD relaxed 17 starts, of which 17 kept this phase, and r²SCAN+rVV10 refined 1.", "r²SCAN+rVV10": {"a_A": 3.175, "c_A": 5.091, "c_over_a": 1.603, "mean_u": 0.389, "least_and_most_buckling_of_a_column_A": [0.08, 0.68], "volume_per_cation_site_A3": 22.23, "by_element": {"Al": {"coordination": 4.0, "bond_A": 1.88, "bader_charge_e": 2.5}, "Sc": {"coordination": 3.9, "bond_A": 2.055, "bader_charge_e": 1.87}, "Hf": {"coordination": 4.4, "bond_A": 2.066, "bader_charge_e": 2.34}, "N": {"coordination": 3.7, "bond_A": 1.918, "bader_charge_e": -2.28}}, "mean_stress_in_the_plane_GPa": -10.3}, "r²SCAN": {"a_A": 3.178, "c_A": 5.104}, "PBEsol": {"a_A": 3.184, "c_A": 5.084}, "LDA": {"a_A": 3.16, "c_A": 5.035}, "gap_eV": {"r²SCAN+rVV10": 2.7, "r²SCAN": 2.7, "PBEsol": 2.36, "LDA": 2.37, "HSE06": 3.51}, "lowest_sites_found": [{"what": "cation vacancy", "bonded_sites": ["N", "N", "N", "N"], "nearest_dopant_A": 3.1}]}, "layered hexagonal (held flat)": {"r²SCAN+rVV10": {"a_A": 3.175, "c_A": 4.695, "c_over_a": 1.478, "mean_u": 0.5, "least_and_most_buckling_of_a_column_A": [0.0, 0.0], "volume_per_cation_site_A3": 20.5, "by_element": {"Al": {"coordination": 3.2, "bond_A": 1.795, "bader_charge_e": 2.51}, "Sc": {"coordination": 4.0, "bond_A": 2.006, "bader_charge_e": 1.85}, "Hf": {"coordination": 4.3, "bond_A": 2.005, "bader_charge_e": 2.33}, "N": {"coordination": 3.1, "bond_A": 1.842, "bader_charge_e": -2.28}}, "mean_stress_in_the_plane_GPa": -38.5}, "r²SCAN": {"a_A": 3.178, "c_A": 4.74}, "PBEsol": {"a_A": 3.184, "c_A": 4.639}, "LDA": {"a_A": 3.16, "c_A": 4.575}, "gap_eV": {"r²SCAN+rVV10": 2.17, "r²SCAN": 2.26, "PBEsol": 1.66, "LDA": 1.58, "HSE06": 2.92}, "last_filled_and_first_empty_levels'_shifts_from_the_wurtzite_phase_eV": {"HSE06": [0.42, -0.16]}}}, "r²SCAN+rVV10_structure_of_the_wurtzite_phase": {"cell_A": [[9.526, 0.0, 0.0], [0.0, 11.0, 0.0], [0.0, 0.0, 10.182]], "fractional_positions": {"Al": "0.0005 0.0040 0.0027; 0.1615 0.2513 0.0028; 0.9991 0.1643 0.2518; 0.1629 0.4079 0.2480; 0.9967 0.9995 0.5036; 0.1538 0.2542 0.5006; 0.9979 0.1621 0.7559; 0.1640 0.4170 0.7561; 0.9997 0.4914 0.9984; 0.1580 0.9232 0.2586; 0.0072 0.4995 0.5057; 0.1612 0.7536 0.5124; 0.9931 0.6698 0.7528; 0.1622 0.9207 0.7502; 0.3291 0.1728 0.2652; 0.5002 0.4083 0.2588; 0.5091 0.2472 0.4955; 0.3308 0.4959 0.0067; 0.4976 0.7572 0.9994; 0.5052 0.9235 0.2610; 0.5136 0.7528 0.5026; 0.5012 0.9160 0.7455; 0.8390 0.2453 0.0036; 0.6672 0.1618 0.2572; 0.6733 0.9971 0.5050; 0.8371 0.2340 0.5049; 0.6712 0.1558 0.7503; 0.8373 0.7579 0.9980; 0.8340 0.9248 0.2581; 0.8298 0.7520 0.5054; 0.6737 0.6846 0.7536; 0.8415 0.9182 0.7482", "Sc": "0.1607 0.7502 0.9852; 0.3283 0.0025 0.0115; 0.5003 0.2501 0.0034; 0.3306 0.9951 0.4861; 0.3272 0.1669 0.7354; 0.5042 0.4158 0.7279; 0.3359 0.6727 0.2476; 0.3360 0.4967 0.4848; 0.3378 0.6668 0.7428; 0.6718 0.9938 0.9964; 0.8196 0.4103 0.2799; 0.6624 0.6704 0.2477", "Hf": "0.9987 0.6683 0.2515; 0.8378 0.4123 0.7091; 0.6732 0.5044 0.9721", "N": "0.9985 0.0027 0.1908; 0.1639 0.2454 0.1914; 0.0012 0.1596 0.4381; 0.1510 0.4115 0.4300; 0.0025 0.0025 0.6896; 0.1417 0.2599 0.6875; 0.0014 0.1657 0.9439; 0.1665 0.4168 0.9447; 0.0008 0.4926 0.1865; 0.1624 0.7653 0.1885; 0.9999 0.6652 0.4529; 0.1446 0.9078 0.4406; 0.0164 0.5127 0.6919; 0.1522 0.7573 0.7020; 0.9803 0.6536 0.9410; 0.1561 0.9265 0.9342; 0.3301 0.0044 0.2262; 0.4992 0.2418 0.2079; 0.3268 0.1809 0.4536; 0.5071 0.4045 0.4397; 0.3312 0.9855 0.6909; 0.5177 0.2363 0.6823; 0.3202 0.1735 0.9395; 0.4876 0.4214 0.9358; 0.3312 0.4863 0.1966; 0.4967 0.7724 0.1816; 0.3336 0.6869 0.4556; 0.5175 0.9151 0.4433; 0.3193 0.4916 0.6862; 0.5157 0.7567 0.6874; 0.3445 0.6589 0.9529; 0.4924 0.9123 0.9297; 0.6681 0.0011 0.2011; 0.8317 0.2394 0.1927; 0.6722 0.1597 0.4425; 0.8503 0.4020 0.4884; 0.6710 0.9934 0.6953; 0.8331 0.2246 0.6894; 0.6793 0.1693 0.9348; 0.8508 0.4013 0.9337; 0.6547 0.4902 0.1799; 0.8383 0.7672 0.1832; 0.6731 0.6815 0.4395; 0.8368 0.9176 0.4450; 0.6761 0.5194 0.7488; 0.8379 0.7557 0.6918; 0.6681 0.6920 0.9459; 0.8531 0.9138 0.9333"}}, "run_times": ["one phase's search with PET-MAD, and its r²SCAN+rVV10 relaxations in our DFT code (95 atoms): 389 s on 4 vCPUs (AMD EPYC).", "one phase's search with PET-MAD, and its r²SCAN+rVV10 relaxations in our DFT code (95 atoms): 400 s on 8 vCPUs (AMD EPYC).", "one phase's r²SCAN+rVV10 relaxations in our DFT code as a clamped film, with starts and steps from PET-MAD (95 atoms): 132 s on 8 vCPUs (Intel Xeon).", "one route's r²SCAN+rVV10 relaxations and elastic bands in our DFT code, with starts and steps from PET-MAD (95 atoms): 1,226 s on 8 vCPUs (AMD EPYC 9755).", "r²SCAN+rVV10 single points in our DFT code, with a search for lower electronic states and Bader charges (95 atoms): 477 s on 8 vCPUs (AMD EPYC 9755).", "the phases, bands and saddle relaxed again in r²SCAN, in our DFT code, with steps from PET-MAD (95 atoms): 736 s on 8 vCPUs (AMD EPYC 9755).", "r²SCAN single points in our DFT code, with a search for lower electronic states (95 atoms): 216 s on 8 vCPUs (AMD EPYC 9755).", "the phases, bands and saddle relaxed again in PBEsol, in our DFT code, with steps from PET-MAD (95 atoms): 730 s on 8 vCPUs (AMD EPYC 9755).", "PBEsol single points in our DFT code, with a search for lower electronic states (95 atoms): 54 s on 8 vCPUs (AMD EPYC 9755).", "the phases, bands and saddle relaxed again in LDA, in our DFT code, with steps from PET-MAD (95 atoms): 707 s on 8 vCPUs (AMD EPYC 9755).", "LDA single points in our DFT code, with a search for lower electronic states (95 atoms): 62 s on 8 vCPUs (AMD EPYC 9755).", "HSE06 single points in our DFT code, with a search for lower electronic states (95 atoms): 32 s on one H100."]}